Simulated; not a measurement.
{"what": "The passage of one Ca atom through monolayer h-BN with a divacancy.", "series": ["Metals through monolayer h-BN with a divacancy (the metal changes)", "Ca through openings in monolayer h-BN (the opening changes)", "Ca through sheets with a divacancy (the sheet changes)"], "method": "Plane-wave PAW DFT in our DFT code, with a smooth cutoff about 510 eV, Gaussian smearing of 0.01 eV, a dipole correction and a search for lower electronic states at each minimum and top. Structures, and every value that names no other method, are from r²SCAN+rVV10 on Γ alone, at its own lattice constant. The values of HSE06+rVV10, rev-vdW-DF2, RPBE are single points at those structures, and not their own minima or saddles. HSE06's rVV10 has our DFT code's own fitted damping. RPBE has no dispersion. The periodic cell is neutral, with one guest, and the sheet free-standing, with no substrate, metal film or field. Energies are static, with no zero-point or thermal terms, and with collinear spin and no spin–orbit coupling.", "search": "The learned potential PET-MAD-S 1.6 proposed the structures: it dropped the atom on up to ten spots of each face (or of one, where they're alike) and put it at 16 random places in the sheet, all within 2.5 Å of the defect's middle, and relaxed 9 ways through, of which 1 had its minima relaxed in DFT. The minima and tops given here were then relaxed in r²SCAN+rVV10, with every atom free and the cell fixed, the tops by a climbing elastic band. The atom was also dropped into the widest channel in r²SCAN+rVV10 itself. The path is the lowest over all those hops, which may be joined through copies by symmetry. Hops that looked far lower than the highest weren't climbed. No path was tried on which the atom stays behind in place of one of the sheet's, so a lower route may exist.", "lab_check": "The barriers are unchecked, as we found no measured one for a metal's passage through a known opening. Against related measurements, mostly on supported sheets or bulk crystals, r²SCAN+rVV10 missed two of our marks. Taking a top under the free atom's energy plus 0.3 eV as passable, it gave 4 of 5 reported outcomes (3 of them inferred with DFT's help), but not the only one that was blocked, Au at bilayer silica. For K on graphene it gave a binding 46% (0.46 eV) stronger, and a height just over 7% lower, than those on graphite, against marks of 25% and 7%. It met our marks on 6 bond lengths in graphene's holes (1.2% off on average; 4 are EXAFS fits of N-doped carbon powders) and on adatoms' sites and magnetism (5 of 6 right, but not Co's site).", "known_errors": "The search can miss a lower path or minimum. A second one, with other random starts and twice the effort, moved 5 of 58 random cases' barriers by over 0.1 eV: one down by 0.4 eV (53%), and four up by 8 to 14%. Another learned potential led DFT to a barrier over 0.1 eV lower in 2 of 27 (by 4 to 5%), and to such a deeper minimum in 1 of 28 (by 7% of its binding). Cells about twice as large moved 10 barriers by 0.05 eV on average (1.5% of their mean, but 45% of the smallest), and their binding energies by up to 7%, though the cases that depend most on the k-mesh weren't among them. In 4 cases VASP, on the same structures, differed by up to 0.02 eV in the barrier (at most 8%) and up to 0.13 eV in the binding energy (29% of that one).", "definitions": "A minimum counts if the guest has pulled none of the sheet's atoms from its place and lies within 3.3 Å of the defect's axis, or else only where no other was found. A landing is the lowest such one that an atom dropped from that side relaxed into, which can lie within the sheet, or at which the proposed paths stopped at over 0.5 Å from the middle on that side, if the way from there has the same top. A barrier is the path's top over that landing, so it leaves out the energy to get away again afterwards. The binding energy is the free atom's and the empty sheet's, less that of the deepest minimum that counts, which needn't lie on the path. A height is over the sheet's middle plane, as that lies about the atom. The solid metal is fcc Ca.", "empty_sheet": {"cell": "B35N35", "unstrained_lattice_constant_A": 2.499, "faces_are_alike": true, "widest_straight_channel_radius_to_the_nuclei_A": 1.9, "buckling_A": 0.02, "cell_moment_muB": {"r²SCAN+rVV10": 0.0, "HSE06+rVV10": 0.0, "rev-vdW-DF2": 0.0, "RPBE": 0.0}, "highest_filled_and_lowest_empty_level_from_the_upper_vacuum_eV": {"r²SCAN+rVV10": [-6.04, -4.43], "HSE06+rVV10": [-6.59, -4.02]}, "about": "This is the lowest form that was found from starts near the plain cut. One whose atoms have hopped to other sites could be lower.", "largest_move_as_the_opening_relaxed_A": 0.24}, "free_atom_moment_muB": {"r²SCAN+rVV10": 0.0, "HSE06+rVV10": 0.0, "rev-vdW-DF2": 0.0, "RPBE": 0.0}, "outcome": "In r²SCAN+rVV10 the opening holds the atom 6.6 eV more tightly than the perfect sheet does, so getting away costs more than passing.", "energies": {"barrier_from_above_eV": {"r²SCAN+rVV10": 2.25, "HSE06+rVV10": 2.23, "rev-vdW-DF2": 2.24, "RPBE": 2.3}, "binding_energy_eV": {"r²SCAN+rVV10": 6.83, "HSE06+rVV10": 6.69, "rev-vdW-DF2": 6.47, "RPBE": 5.94}, "top_over_the_free_atom_eV": {"r²SCAN+rVV10": -4.58, "HSE06+rVV10": -4.45, "rev-vdW-DF2": -4.23, "RPBE": -3.64}, "deepest_minimum_over_the_solid_metal_eV": {"r²SCAN+rVV10": -4.6}, "top_over_the_solid_metal_eV": {"r²SCAN+rVV10": -2.34}, "deepest_minimum_over_an_adatom_on_the_perfect_sheet_eV": {"r²SCAN+rVV10": -6.64, "HSE06+rVV10": -6.47, "rev-vdW-DF2": -6.27, "RPBE": -6.04}, "top_over_an_adatom_on_the_perfect_sheet_eV": {"r²SCAN+rVV10": -4.39, "HSE06+rVV10": -4.23, "rev-vdW-DF2": -4.02, "RPBE": -3.74}}, "agreement": {"barrier_from_above": "The 4 functionals span 0.07 eV (3% of r²SCAN+rVV10's value), and agree on the sign.", "binding_energy": "The 4 functionals span 0.89 eV (13% of r²SCAN+rVV10's value), and agree on the sign.", "top_over_the_free_atom": "The 4 functionals span 0.94 eV (21% of r²SCAN+rVV10's value), and agree on the sign."}, "rates": {"about": "log₁₀ of the passages a second of an atom at the upper landing, by Arrhenius's law with an assumed, and not calculated, attempt frequency of 10¹³ per second. It leaves out getting away on the far side, and the atom's leaving by easier ways.", "at_100_C": {"r²SCAN+rVV10": -17.4, "HSE06+rVV10": -17.1, "rev-vdW-DF2": -17.3, "RPBE": -18.1, "spread_in_decades": 0.9}, "at_400_C": {"r²SCAN+rVV10": -3.8, "HSE06+rVV10": -3.7, "rev-vdW-DF2": -3.8, "RPBE": -4.2, "spread_in_decades": 0.5}}, "landing_from_above": {"height_A": 1.57, "nearest_neighbours_A": {"N": [2.13, 2.13], "B": [2.79, 2.79]}, "guest_hirshfeld_moment_muB": 0.0, "guest_bader_charge_e": 1.48, "largest_move_of_a_sheet_atom_A": 0.71, "cell_moment_muB": {"r²SCAN+rVV10": 0.0, "HSE06+rVV10": 0.0, "rev-vdW-DF2": 0.0, "RPBE": 0.0}, "highest_filled_and_lowest_empty_level_from_the_upper_vacuum_eV": {"r²SCAN+rVV10": [-4.47, -1.79], "HSE06+rVV10": [-5.09, -1.74]}}, "top_of_the_path": {"height_A": 0.0, "nearest_neighbours_A": {"N": [2.06, 2.06], "B": [2.41, 2.41, 2.59, 2.59, 2.74, 2.74]}, "guest_hirshfeld_moment_muB": 0.0, "guest_bader_charge_e": 1.43, "largest_move_of_a_sheet_atom_A": 1.0, "cell_moment_muB": {"r²SCAN+rVV10": 0.0, "HSE06+rVV10": 0.0, "rev-vdW-DF2": 0.0, "RPBE": 0.0}, "highest_filled_and_lowest_empty_level_from_the_upper_vacuum_eV": {"r²SCAN+rVV10": [-5.51, -2.48], "HSE06+rVV10": [-6.21, -2.28]}, "energy_of_bending_the_sheet_alone_eV": 2.01}, "path": {"about": "From above to below, in r²SCAN+rVV10. Energies count from the landing from above, and the images' include the smearing's entropy.", "steps": [{"minimum_eV": 0.0, "height_A": 1.57, "nearest_neighbours_A": {"N": [2.13, 2.13], "B": [2.79, 2.79]}}, {"hop": "climbed", "top_eV": 2.25, "images_height_A": [1.57, 1.47, 1.21, 0.0, -1.22, -1.47, -1.57], "images_eV": [0.0, 0.13, 0.57, 2.25, 0.55, 0.12, 0.0], "images_cell_moment_muB": [0, 0, 0, 0, 0, 0, 0]}, {"minimum_eV": 0.0, "height_A": -1.57, "nearest_neighbours_A": {"N": [2.13, 2.13], "B": [2.79, 2.79]}}], "crosses_this_far_from_the_axis_A": 0.5}, "structures": {"about": "Cartesian positions in Å, from r²SCAN+rVV10, of the guest and of 24 of the sheet's atoms about its way.", "cell": [[14.996, 0.0, 0.0], [-7.498, 12.987, 0.0], [0.0, 0.0, 14.0]], "empty": ["B -1.95 2.53 0.00", "N -0.71 1.88 0.00", "N -1.90 3.98 0.00", "B 1.90 -3.95 0.00", "B 0.79 -1.63 0.00", "N 1.93 -2.51 0.00", "B 1.81 0.13 0.00", "N 3.14 -0.41 0.00", "B 0.60 2.41 0.00", "N 1.81 1.63 0.00", "B -0.63 4.66 0.00", "N 0.61 3.90 0.00", "B 3.19 -1.84 0.00", "B 4.37 0.33 0.00", "B 3.07 2.43 0.00", "N -4.39 -0.34 0.00", "B -4.35 -1.78 0.00", "N -3.07 -2.48 0.00", "B -3.17 0.42 0.00", "N -1.98 -0.32 -0.01", "N -3.20 1.85 0.00", "B -0.57 -3.87 0.00", "B -1.79 -1.72 0.00", "N -0.51 -2.38 0.00"], "landing_from_above": ["Ca -0.31 0.17 1.83", "B -1.87 2.55 0.42", "N -0.62 1.94 0.69", "N -1.89 3.98 0.11", "B 1.89 -3.97 -0.09", "B 0.73 -1.71 0.06", "N 1.90 -2.51 -0.09", "B 1.84 0.22 0.06", "N 3.13 -0.39 -0.09", "B 0.57 2.53 0.28", "N 1.81 1.69 0.15", "B -0.63 4.68 0.00", "N 0.63 3.96 0.00", "B 3.17 -1.83 -0.14", "B 4.38 0.35 -0.09", "B 3.08 2.47 0.03", "N -4.39 -0.36 0.10", "B -4.37 -1.79 -0.01", "N -3.12 -2.52 0.00", "B -3.14 0.34 0.41", "N -1.99 -0.43 0.68", "N -3.14 1.81 0.41", "B -0.60 -3.90 0.03", "B -1.90 -1.76 0.27", "N -0.56 -2.42 0.15"], "top_of_the_path": ["Ca -0.47 0.27 0.00", "B -1.89 2.59 0.39", "N -0.70 2.08 0.97", "N -1.89 4.01 0.11", "B 1.90 -3.99 -0.14", "B 0.77 -1.79 -0.17", "N 1.94 -2.55 -0.11", "B 1.93 0.22 0.17", "N 3.18 -0.41 0.11", "B 0.54 2.59 0.57", "N 1.78 1.69 0.32", "B -0.63 4.70 0.13", "N 0.63 3.99 0.23", "B 3.19 -1.84 0.00", "B 4.41 0.35 0.14", "B 3.07 2.47 0.20", "N -4.42 -0.37 -0.11", "B -4.39 -1.81 -0.13", "N -3.14 -2.54 -0.23", "B -3.19 0.34 -0.39", "N -2.15 -0.43 -0.97", "N -3.09 1.78 0.00", "B -0.60 -3.90 -0.20", "B -1.97 -1.76 -0.57", "N -0.57 -2.39 -0.31"]}, "run_times": ["relaxation with r²SCAN+rVV10 in our DFT code (2 atoms): 4 s on 8 vCPUs (AMD EPYC).", "starting structures, relaxed by the learned potential PET-MAD-S 1.6 (70 atoms): 67 s on 4 vCPUs (AMD EPYC).", "r²SCAN+rVV10 relaxations in our DFT code, with searches for lower electronic states, 21 runs (70 to 71 atoms): 45 to 178 s each on 16 vCPUs (AMD EPYC, Intel Xeon).", "a search for resting places and paths, by the learned potential PET-MAD-S 1.6 (71 atoms): 264 s on 8 vCPUs (Intel Xeon).", "r²SCAN+rVV10 climbing elastic band in our DFT code, with a search for lower electronic states at its top (71 atoms): 193 s on 16 vCPUs (Intel Xeon).", "single points in our DFT code, with searches for lower electronic states, by r²SCAN+rVV10, rev-vdW-DF2, RPBE, 4 runs (1 to 71 atoms): 54 to 96 s each on 16 vCPUs (AMD EPYC).", "HSE06+rVV10 single point in our DFT code, started from r²SCAN+rVV10's, with searches for lower electronic states, 4 runs (1 to 71 atoms): 16 to 25 s each on one H200.", "single points in our DFT code, with searches for lower electronic states, by r²SCAN+rVV10 (70 atoms): 45 s on 16 vCPUs (AMD EPYC).", "r²SCAN+rVV10 relaxation of the solid metal in our DFT code (1 atoms): 44 s on 8 vCPUs (AMD EPYC)."]}